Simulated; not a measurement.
{"formula": "Na3Ca2BiO6", "space_group": "Fddd", "property": "relaxed structure and formation energy", "method": {"name": "r²SCAN", "program": "dft", "known_error": "On oxides and halides in our tests, it missed measured formation enthalpies by 0.07 eV per atom and volumes by 1% on average. Its competing phases and elements may have used any of our builds. Put on one zero, their energies agreed within 0.13 meV per atom in nine of ten, but about one magnetic run in fifty ended in another state."}, "notes": ["A learned potential took the relaxation's first steps, and DFT finished it. No distortion of lower symmetry was looked for, except any that an order of spins or orbitals brings, so the crystal may be unstable against one.", "The values with spin–orbit coupling rest on a further run, with no atom moved. All the others leave it out. In our tests on four compounds of Pb, formation energies lay 0.12 eV per atom below measured enthalpies on average without the coupling, and 0.03 below with it.", "The hull is built from a list of measured and predicted phases of these elements, in the same method. Most of those were relaxed by a learned potential and then loosely by DFT, which in a few left the potential's cell as it was.", "Without spin–orbit coupling, which lowers free atoms of Tl, Pb, Bi and Po, the cohesive energy is too high.", "A label such as Na1 counts that element's sites, in the structure's order.", "The formation energy is relative to bcc Na, fcc Ca, rhombohedral Bi and O₂ molecules.", "The gap in r²SCAN is typically 20 to 30% too narrow, by our tests."], "values": {"formation_energy_eV_per_atom": -2.122, "energy_above_hull_meV_per_atom": 0, "cohesive_energy_eV_per_atom": 4.35, "band_gap_eV": 2.3, "gap_is_direct": false, "least_direct_gap_eV": 2.44, "density_g_per_cm3": 4.71, "volume_Å3_per_atom": 13.34, "magnetic_order": "none", "formation_energy_with_spin_orbit_eV_per_atom": -2.084, "band_gap_with_spin_orbit_eV": 2.33, "least_direct_gap_with_spin_orbit_eV": 2.47, "dimensions_of_bonding": 3, "is_polar": false, "nearest_neighbours_Å": {"Bi–O": 2.13, "Ca–O": 2.33, "Na–O": 2.4}, "neighbours": {"Na1": "6 O (4 at 2.40 and 2 at 2.66 Å) [NaO₆ octahedron, uneven bonds, angles 79 to 101°]", "Na2": "6 O (2 at 2.42, 2 at 2.45 and 2 at 2.52 Å) [NaO₆ octahedron, angles 78 to 97°]", "Ca": "6 O (2 at 2.33, 2 at 2.37 and 2 at 2.38 Å) [CaO₆ octahedron, angles 78 to 98°]", "Bi": "6 O (2 at 2.13 and 4 at 2.15 Å) [BiO₆ octahedron]", "O1": "1 Bi at 2.13 Å, 2 Ca at 2.33 Å and 3 Na (2 at 2.42 and 1 at 2.66 Å)", "O2": "1 Bi at 2.15 Å, 2 Ca at 2.37 and 2.38 Å and 3 Na (1 at 2.40, 1 at 2.45 and 1 at 2.52 Å)"}, "shortest_distances_of_other_pairs_Å": {"Na–Na": 3.25, "Na–Ca": 3.34, "Ca–Bi": 3.34, "Na–Bi": 3.35, "Ca–Ca": 3.42}, "lowest_mixture_of_other_formulas": [{"formula": "Na3BiO4", "space_group": "P2/c", "share_of_atoms": 0.667, "formation_energy_eV_per_atom": -1.527, "structure_is_from": "the Materials Project"}, {"formula": "CaO", "space_group": "Fm-3m", "share_of_atoms": 0.333, "formation_energy_eV_per_atom": -3.219, "structure_is_from": "the Materials Project"}], "energy_above_that_mixture_meV_per_atom": -31}, "measured": ["Measured at 294 K: a = 6.704 Å, b = 9.625 Å and c = 19.947 Å (Puzdrjakova et al., Acta Crystallographica E, 2007; COD 2212578). The relaxed volume is 0.5% smaller. In the measured cell, the relaxed fractional coordinates put every atom within 0.03 Å of its measured place.", "Measured: volume 13.41 Å³/atom (294 K, diffraction)."], "structure": {"origin_choice": 2, "cell": {"a": 6.695, "b": 9.595, "c": 19.934}, "sites": [["Na", "8a", 0.125, 0.125, 0.125], ["Na", "16g", 0.125, 0.125, 0.2881], ["Ca", "16g", 0.125, 0.125, 0.4555], ["Bi", "8b", 0.125, 0.125, 0.625], ["O", "16f", 0.125, 0.4027, 0.125], ["O", "32h", 0.0992, 0.3711, 0.7981]], "relaxed_in": "r²SCAN", "before_relaxation": {"source": "a measured one from the Crystallography Open Database", "space_group": "Fddd", "origin_choice": 2, "cell": {"a": 6.704, "b": 9.625, "c": 19.947}, "sites": [["Na", "8a", 0.125, 0.125, 0.125], ["Na", "16g", 0.125, 0.125, 0.288], ["Ca", "16g", 0.125, 0.125, 0.4556], ["Bi", "8b", 0.125, 0.125, 0.625], ["O", "16f", 0.125, 0.4051, 0.125], ["O", "32h", 0.0987, 0.3712, 0.7986]]}}, "notes_on_the_results": {"notes": ["Through its 6 O, Na1 shares edges with 6 Na, 4 Ca and 2 Bi, and corners with 4 Ca and 2 Bi. Through its 6 O, Na2 shares edges with 5 Na, 5 Ca and 2 Bi, and corners with 2 Na (Na–O–Na 167°), 2 Ca and 2 Bi. Through its 6 O, Ca shares edges with 7 Na, 2 Ca and 3 Bi, and corners with 4 Na and 2 Ca (Ca–O–Ca 167°). Through its 6 O, Bi shares edges with 6 Na and 6 Ca, and corners with 6 Na.", "No other structure of this formula was found to lie lower.", "The relaxed crystal is itself among the listed phases, one from the Materials Project, and the Materials Project or the COD lists a sample in its space group.", "No moments survive from a start with parallel spins.", "The band gap is indirect, from the zone-boundary point k = (0, 1, 1) to Γ. The least direct gap lies at Γ. Here k is in the reciprocal axes of the conventional cell."]}, "run_times": {"relaxation_and_ground_state": ["The learned potential PET-MAD, first guess at the structure, which DFT may not use (24 atoms): 9 s on 4 vCPUs (AMD EPYC).", "r²SCAN single point, 3 runs (24 atoms): from 10 s (25 k-points) to 21 s (32 k-points, spin-polarised) on 4 vCPUs, summing to 48 s.", "r²SCAN relaxation (24 atoms, 32 k-points, 5 steps): 23 s on 4 vCPUs (Intel Xeon Platinum 8259CL).", "r²SCAN single point with band energies (24 atoms, 32 k-points, bands at 64 k-points): 15 s on 16 vCPUs (AMD EPYC).", "r²SCAN single point with band energies, 2 runs (24 atoms, 32 k-points): 12 s (bands at 18 k-points) and 29 s (bands at 15 k-points) on 4 vCPUs (Intel Xeon).", "r²SCAN+SOC single point with band energies (24 atoms, 25 k-points, bands at 11 k-points): 21 s on 16 vCPUs (AMD EPYC).", "Together these used 18 vCPU-minutes."]}}